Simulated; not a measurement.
{"formula": "Sr2Cu2Au", "space_group": "C2/m", "property": "optical response and colour of a metal", "method": {"name": "r²SCAN", "program": "dft", "known_error": "In our tests on 21 metals, its reflectance near 633 nm missed the measured one by 4 percentage points in the median, but by 19 to 28 in copper, TiN and AuAl₂, and in an earlier test by 38 in VN."}, "notes": ["The spectrum is that of independent particles, without local fields or spin–orbit coupling. The free electrons' damping isn't calculated, but taken as 0.1 eV. The transitions between bands are smeared by 0.1 eV, and their lifetimes, which would smooth peaks and dips, are left out.", "A reflectance is a flat surface's at normal incidence, and the colour is that of its mirror reflection in daylight. They and ε are means over polarisations. The film is free-standing and has that mean ε, and the sunlight is AM1.5G. The sphere is far smaller than the wavelength, and a value for a range is a mean over photon energy.", "r²SCAN puts the filled d bands of Cu and Au too high, so any transitions from them begin too low, in a true metal by some tenths of an eV.", "The lowest plasmon is taken as the first energy at which ε₁ rises through zero with an ε₂ under 2, or under 5 if that zero is sharp. The strongest peak of energy loss can lie far higher."], "values": {"unscreened_plasma_energy_of_free_electrons_eV": 3.48, "least_unscreened_plasma_energy_over_polarisations_eV": 3.2, "polarisation_of_plasmon_and_onset": "in the direction in which the crystal conducts best", "lowest_plasmon_eV": 6.36, "interband_onset_eV": null, "reflectance_percent": {"450 nm": 50, "550 nm": 54, "633 nm": 56, "650 nm": 57}, "permittivity_at_633_nm": {"ε1": -5.4, "ε2": 11}, "interband_ε2": {"0.5 eV": 57, "0.75 eV": 42, "1 eV": 27, "1.25 eV": 20, "1.5 eV": 15, "2 eV": 11, "3 eV": 6.5, "5 eV": 2.7}, "plasmonic_quality_−ε1/ε2_at_633_nm": 0.5, "colour_CIELAB": {"L*": 78, "a*": 1, "b*": 4, "C*": 5}, "sunlight_absorbed_by_an_opaque_piece_percent": 40, "daylight_through_a_10_nm_film_percent": 41, "width_of_hyperbolic_range_eV": 0.0, "absorption_of_a_small_sphere_in_water_um2_per_um3": {"400 to 700 nm": 31, "700 to 1350 nm": 7.7}, "mean_interband_ε2_from_800_to_2500_nm": 31}, "structure": {"cell": {"a": 11.216, "b": 4.453, "c": 11.47, "beta": 116.46}, "sites": [["Sr", "4i", 0.0932, 0, 0.3909], ["Sr", "4i", 0.3027, 0, 0.8602], ["Cu", "4i", 0.0407, 0, 0.9195], ["Cu", "4i", 0.3978, 0, 0.3958], ["Au", "4i", 0.425, 0, 0.1802]], "relaxed_in": "r²SCAN", "starting_structure": "a calculated one from the Alexandria database"}, "ground_state": {"method": "r²SCAN", "program": "dft", "energy_above_hull_meV_per_atom": 65, "magnetic_order": "none"}, "notes_on_the_results": {"notes": ["The free electrons' plasma energy is 3.48 eV (3.8 at 7° from c, 3.4 along b and 3.2 nearly perpendicular to the bc plane). The plasmon is given for light polarised in the direction in which the crystal conducts best. With the transitions between bands, the lowest plasmon lies at 6.36 eV, where that polarisation's ε₁ rises through zero and ε₂, with the free electrons' part, is 2.0.", "For light polarised in the direction in which the crystal conducts best, the ε₂ of the transitions between bands is already over 1 at 0.3 eV, the lowest energy that is looked at, so no onset is given. A clear window, in which it stays under 1 just above the plasmon, is looked for only where the plasmon lies under 5 eV.", "At 633 nm, by axis, ε is −7.7 + 11i along b, −7.6 + 12i at 4° from c and −1.0 + 9.9i nearly perpendicular to the bc plane. Depending on the polarisation, the reflectance runs from 44 to 62%, a contrast of 17 points by the unrounded values.", "Between 0.5 and 5 eV, a small sphere of it in water absorbs with its most prominent peak at 4.67 eV, where its cross-section for each volume is 113 μm² per μm³ and ε is −2.2 + 2.5i for the polarisation that absorbs most. The sphere's plasmon needs ε₁ near −3.5 and a small ε₂.", "From 4.35 eV to 5.86 eV, ε₁ is negative for one polarisation and positive for another, and that is the widest of several such stretches. But to count as hyperbolic it has to be larger in size than ε₂ in both, and no such range is 0.05 eV wide. Within that stretch it comes nearest at 5.32 eV, where ε is −0.82 + 1.9i at 14° from c and 0.48 + 3.6i at 41° from a."]}, "run_times": {"this_property": ["r²SCAN single point with independent-particle optics (10 atoms, 240 k-points, 120-point k-mesh for the optics, 170 bands, k·p interpolation between the k-points): 46 s on 16 vCPUs (AMD EPYC)."]}}